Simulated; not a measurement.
{"formula": "Mg3In7", "space_group": "C2/m", "property": "relaxed structure and formation energy", "method": {"name": "r²SCAN", "program": "dft", "known_error": "On alloys and other crystals with few anions or none in our tests, it missed measured formation enthalpies by 0.05 eV per atom and volumes by 1.5% on average. Its competing phases and elements may have used any of our builds. Put on one zero, their energies agreed within 0.13 meV per atom in nine of ten, but about one magnetic run in fifty ended in another state."}, "notes": ["A learned potential took the relaxation's first steps, and DFT finished it. No distortion of lower symmetry was looked for, except any that an order of spins or orbitals brings, so the crystal may be unstable against one.", "The hull is built from a list of measured and predicted phases of these elements, in the same method. Most of those were relaxed by a learned potential and then loosely by DFT, which in a few left the potential's cell as it was.", "The states at the Fermi level are averaged over about 0.1 eV.", "A label such as Mg1 counts that element's sites, in the structure's order.", "The formation energy is relative to hcp Mg and tetragonal In.", "Our list of phases has no other structure of this formula, so none was compared."], "values": {"formation_energy_eV_per_atom": -0.08, "energy_above_hull_meV_per_atom": 18, "cohesive_energy_eV_per_atom": 2.27, "band_gap_eV": 0.0, "states_at_fermi_level_per_eV_per_atom": 0.37, "unenhanced_sommerfeld_coefficient_mJ_per_K2_per_mol_of_atoms": 0.87, "density_g_per_cm3": 6.07, "volume_Å3_per_atom": 23.98, "magnetic_order": "none", "dimensions_of_bonding": 3, "is_polar": false, "nearest_neighbours_Å": {"Mg–In": 3.16, "In–In": 3.19}, "neighbours": {"Mg1": "12 In at 3.21 to 3.29 Å [cuboctahedron]", "Mg2": "10 In at 3.16 to 3.27 Å and 2 Mg at 3.34 Å [cuboctahedron]", "In1": "4 Mg (2 at 3.19 and 2 at 3.22 Å) and 8 In (4 at 3.21 and 4 at 3.30 Å) [cuboctahedron]", "In2": "5 Mg at 3.18 to 3.29 Å and 7 In at 3.22 to 3.28 Å [cuboctahedron]", "In3": "5 Mg (2 at 3.16, 1 at 3.20 and 2 at 3.27 Å) and 7 In at 3.19 to 3.30 Å [cuboctahedron]", "In4": "8 In at 3.19 to 3.28 Å and 4 Mg (2 at 3.21 and 2 at 3.27 Å) [cuboctahedron]"}, "lowest_mixture_of_other_formulas": [{"formula": "Mg2In5", "space_group": "P4/mbm", "share_of_atoms": 0.9, "formation_energy_eV_per_atom": -0.096, "structure_is_by_analogy": true}, {"formula": "Mg3In4", "space_group": "Cmmm", "share_of_atoms": 0.1, "formation_energy_eV_per_atom": -0.123, "structure_is_by_analogy": true}], "energy_above_that_mixture_meV_per_atom": 18}, "structure": {"cell": {"a": 16.612, "b": 4.594, "c": 6.44, "beta": 102.64}, "sites": [["Mg", "2a", 0, 0, 0], ["Mg", "4i", 0.197, 0, 0.6026], ["In", "2c", 0, 0, 0.5], ["In", "4i", 0.2029, 0, 0.11], ["In", "4i", 0.3944, 0, 0.6954], ["In", "4i", 0.4035, 0, 0.1958]], "relaxed_in": "r²SCAN", "before_relaxation": {"source": "a calculated one from the Alexandria database", "space_group": "C2/m", "cell": {"a": 17.033, "b": 4.686, "c": 6.338, "beta": 99.86}, "sites": [["Mg", "2a", 0, 0, 0], ["Mg", "4i", 0.1977, 0, 0.607], ["In", "2c", 0, 0, 0.5], ["In", "4i", 0.2054, 0, 0.1145], ["In", "4i", 0.3942, 0, 0.691], ["In", "4i", 0.4034, 0, 0.1929]]}}, "notes_on_the_results": {"notes": ["The relaxed crystal is itself among the listed phases, one from Alexandria.", "No moments survive from a start with parallel spins."]}, "run_times": {"relaxation_and_ground_state": ["The learned potential PET-MAD, first guess at the structure, which DFT may not use (10 atoms): 19 s on 4 vCPUs (AMD EPYC).", "r²SCAN single point, 2 runs (10 atoms): 14 s (162 k-points, light settings) and 18 s (48 k-points, spin-polarised) on 4 vCPUs (AMD EPYC).", "r²SCAN single point, 2 runs (10 atoms): 7 s (162 k-points, spin-polarised, light settings) and 11 s (405 k-points) on 16 vCPUs (AMD EPYC).", "r²SCAN relaxation, 2 runs (10 atoms, 5 steps): 11 s (196 k-points) and 16 s (405 k-points) on 16 vCPUs (AMD EPYC).", "r²SCAN single point with band energies (10 atoms, 200 k-points, bands at 282 k-points): 13 s on 16 vCPUs (AMD EPYC).", "Together these used 19 vCPU-minutes."]}}